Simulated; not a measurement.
{"subject": "A step of wet etching: the Ga–P bond of Ga(OH)₂(H₂O)–PH₂, attacked in water by water, with 4 further water molecules", "context": "The cluster is a free molecule that stands for one site of GaP, with no lattice to hold it. A metal starts with at most four neighbours here, fewer than it has in many solids, and so may react far more easily than its film. Its levels include its uptake of water, which is taken to be fast, so they aren't like for like with a nonmetal's. It can take up only the case's own few waters, which it shares with any second metal, so it may still have too few. The etchant is met in rinses and every aqueous bath. Clusters and etchants are crossed systematically, so this needn't be a workable etch, and one step's rate isn't a film's etch rate.", "cluster_smiles": "[OH][Ga:1]([OH])(<-[OH2])[PH2:2]", "etchant_smiles": "[OH2:3]", "numbered_atoms": "1 is the centre, 2 leaves it, and 3 or an atom like it attacks. Protons on N, O, S and halogens are free to move, so the names are of the starting forms.", "total_charge": 0, "method": {"search": "A learned potential (OrbMol-v2), with a correction for the solvent that we fitted to DFT, searched at random for the complexes, intermediates and saddles, with protons passing directly or by way of the other molecules. It kept only paths on which the named etchant breaks the named bond, though a water may bind the centre too, and which leave the cluster's other bonds whole. So an attack by another of the molecules, on another bond or on a capping group may be faster. Most of that search ran on a quicker network that we taught to copy the potential, which then refined the lowest. A second search tried more of the waters on each metal, and other ways of sharing them and their protons, at the minima and saddles of the likelier paths, and a third did so again at those that then seemed to decide the barrier. DFT converged those that seemed clearly lower, and ωB97M-V chose among them. B3LYP-D4 binds each of a metal's ligands about 10 kJ/mol more weakly than ωB97M-V. That, and its liking for H₃O⁺, were then allowed for in choosing those forms, the paths and the side wells. All structures are closed shells, so no path by way of radicals, or of the solid's own electrons and holes, was searched.", "structures_and_vibrations": "B3LYP-D4 in PySCF, in a C-PCM continuum of water with SMD's radii (but at least 2 Å for metals), then converged the lowest candidates, followed each saddle downhill to both its ends by relaxations in short steps, and gave the vibrations, by differences of its forces. Its basis is def2-SVP on H to F, and def2-TZVP on heavier atoms without the main groups' f functions, with diffuse functions on N, chalcogens and halogens. Every structure, vibration and energy here is from DFT or beyond. ", "energies": "Final energies are single points by PySCF, in the def2-TZVPD basis with density fitting, in SMD's continuum of water at 25 °C, with SMD18's radii for Br and I and at least 2 Å for each metal. Elements past Kr have def2's scalar-relativistic core potentials, and there is no other relativity, no spin–orbit coupling and no counterpoise correction. The second continuum is C-PCM, with 1.2 times the van der Waals radii (1.32 Å for H, and at least 2.4 Å for metals) and no surface tensions. The values in a vacuum are on the same structures. There most ions with two or more negative charges don't bind their last electrons, which only the basis holds in. CCSD(T) is a composite estimate of its basis limit in a vacuum, with ωB97M-V's solvation energy added: Hartree–Fock in quadruple zeta, MP2's correlation extrapolated from triple and quadruple zeta (both by PySCF), and Psi4's DLPNO-CCSD(T) less its local MP2 in triple zeta, with its normal cut-offs, but for a tight one on pairs and looser ones on triples. The bases are jun-cc-pV(n+d)Z for H, B to F and Al to Cl, cc-pwCVnZ for the d block, and aug-cc-pwCVnZ less its highest diffuse shell for the heavier p block, with core potentials from Cu on. The d block's outer cores and the heavier p block's d shells are correlated, and other cores are frozen. On 14 small reactions of ours, the local approximation was 0.014 eV (0.6% of their mean size) from canonical CCSD(T) on average, and at most 0.04 eV (3%), and bound every complex a little too weakly.", "charges_and_bond_orders": "Charges, Wiberg's bond orders (both in intrinsic atomic orbitals) and frontier levels are ωB97M-V's in SMD. Atoms are numbered by their lines in that point's own structure, and angles are in degrees.", "free_energies": "A free energy adds to each method's energy the zero-point and thermal terms of a rigid rotor and harmonic oscillator, with Grimme's free-rotor entropy for soft modes, at 1 mol/L. Each state is the lowest arrangement that was found for it, with no symmetry number or entropy of conformers, so values are for one bond. Changes of conformer and of hydrogen bonds, the moves of protons away from an intermediate's centre or within the reactants' and products' complexes, and a metal's uptake of water are all taken to be fast.", "barriers_and_rates": "The barrier is the largest rise in free energy along the path, from the separate reactants, their complex, or any intermediate that is reached before that rise's top. B3LYP-D4, with estimated thermal terms, judges which minima off the path are so reached. But where such a minimum seemed deep enough to raise the barrier, and its way in lay within about 30 kJ/mol of that top, ωB97M-V at 25 °C settles it for all methods. Every method's barrier is along the path that is lowest by ωB97M-V, which needn't be its own lowest. Rates are Eyring's, with no tunnelling or recrossing. The continuum is that of pure water at 25 °C at every temperature, which is a rough stand-in for a hot or concentrated bath, and its own entropy is counted in the energy. Bringing molecules together costs a gas's entropy here, so a barrier from the separate reactants probably grows too fast with temperature, by roughly 15 kJ/mol in 100 K, and these rates give no reliable activation energy."}, "known_errors": "These calculations missed their check against measurements, in every method. On 31 measured rates of molecules in water, ωB97M-V's barriers are 13 kJ/mol (17%) off on average, which is over a hundredfold in rate. It orders 49 of 53 clearly different pairs of molecules' rates rightly, but its differences are about as far off as the measured ones are large. Against 19 etch rates of Si, Ge and their compounds, each taken as one site's barrier, it's 27 kJ/mol (30%) off, and orders only 16 of 21 clear pairs rightly, so it doesn't predict selectivities. Its 22 activation energies are 30 kJ/mol (51%) too low on average. No molecule tested an oxidation, fluoride's attack on Si, or any bond of Si or Ge but Si–O, and nothing tested HfO₂, ZrO₂, a low-k film or any III–V compound but AlN. For metals, ωB97M-V's barriers are 15 kJ/mol (29%) too low on average for eight exchanges on dissolved Al and Ga. Against nine etch rates of metals' oxides they are 44 (54%) too low, and order only 8 of 14 clear pairs rightly. In our own tests, three new searches in place of the one, with an earlier and less thorough way of following them up, moved 102 barriers by 4 kJ/mol (6%) on average, 13 of them by over 10, and by at most 26. Converging and vibrating the structures again in a triple-zeta basis on every atom moved 21 smaller cases' barriers by 1.2 kJ/mol (1.4%) on average, and by at most 4. The forces leave out the grid's response. Adding it, on a finer grid, moved 34 structures' free energies by 0.3 kJ/mol on average (0.4% of a typical barrier), and by at most 3.", "separate_reactants": {"about": "The zero of every level is the cluster alone at 1 mol/L, and the etchant together with its waters at 11.1 mol/L, which is pure water's 55.3 shared among such clusters, each in the continuum. Its metal has taken up no more water there, so the other levels include any that it then binds.", "cluster": {"centre": "Ga2", "centre's_charge": 1.12, "centre's_neighbours": [{"atoms": "Ga2–P5", "group": "PH₂, which leaves", "length_ang": 2.334, "bond_order": 0.93, "charge": -0.23}, {"atoms": "Ga2–O1", "group": "OH", "length_ang": 1.851, "bond_order": 0.69, "charge": -0.94, "hydrogen_bonds_accepted": 0, "angle_from_the_leaving_atom": 122}, {"atoms": "Ga2–O3", "group": "OH", "length_ang": 1.849, "bond_order": 0.69, "charge": -0.94, "hydrogen_bonds_accepted": 0, "angle_from_the_leaving_atom": 123}, {"atoms": "Ga2–O4", "group": "OH₂", "length_ang": 2.085, "bond_order": 0.33, "charge": -0.68, "hydrogen_bonds_accepted": 0, "angle_from_the_leaving_atom": 106}], "highest_filled_eV": -9.185, "lowest_empty_eV": 0.52}, "etchant_with_its_waters": {"molecules": "5 H₂O", "highest_filled_eV": -11.423, "imaginary_modes_counted_as_real_per_cm": ["6i"]}}, "mechanism": "hydrolysis, in which the metal's uptake of water isn't counted as a step of its own", "lowest_path_found": [{"point": "the reactants' complex", "molecules": "GaH₆PO₃ + 5 H₂O", "free_energy_at_25_C_kJ_per_mol": {"ωB97M-V": -9.2, "PBE0-D3(BJ)": -19.1, "r²SCAN-D4": -22.6, "LC-ωPBE-D3(BJ)": -10.4, "ωB97M-V in C-PCM": -18.5}, "energy_without_thermal_terms_by_ωB97M-V_kJ_per_mol": -72.7, "centre": "Ga2", "centre's_charge": 1.11, "centre's_neighbours": [{"atoms": "Ga2–P5", "group": "PH₂, which leaves", "length_ang": 2.336, "bond_order": 0.94, "charge": -0.23}, {"atoms": "Ga2–O1", "group": "OH", "length_ang": 1.886, "bond_order": 0.59, "charge": -0.85, "hydrogen_bonds_accepted": 2, "angle_from_the_leaving_atom": 116}, {"atoms": "Ga2–O3", "group": "OH₂", "length_ang": 1.967, "bond_order": 0.45, "charge": -0.73, "hydrogen_bonds_accepted": 0, "angle_from_the_leaving_atom": 108}, {"atoms": "Ga2–O8", "group": "OH", "length_ang": 1.868, "bond_order": 0.65, "charge": -0.88, "hydrogen_bonds_accepted": 1, "angle_from_the_leaving_atom": 122}]}, {"point": "saddle 1", "what": "Between the two ends of its descents, H23 moves from O9 to P5 and H26 moves from O10 to O9.", "unstable_mode_per_cm": "1127i", "that_mode_mostly_changes": ["O9–H23", "P5–H23"], "free_energy_at_25_C_kJ_per_mol": {"ωB97M-V": 65.6, "PBE0-D3(BJ)": 43.9, "r²SCAN-D4": 36.5, "LC-ωPBE-D3(BJ)": 49.8, "ωB97M-V in C-PCM": 59.3}, "energy_without_thermal_terms_by_ωB97M-V_kJ_per_mol": 11.8, "centre": "Ga2", "centre's_charge": 1.17, "centre's_neighbours": [{"atoms": "Ga2–P5", "group": "PH₃, which leaves", "length_ang": 2.373, "bond_order": 0.75, "charge": 0.01}, {"atoms": "Ga2–O1", "group": "OH", "length_ang": 1.856, "bond_order": 0.69, "charge": -0.94, "hydrogen_bonds_accepted": 0, "angle_from_the_leaving_atom": 117}, {"atoms": "Ga2–O3", "group": "OH", "length_ang": 1.868, "bond_order": 0.63, "charge": -0.89, "hydrogen_bonds_accepted": 1, "angle_from_the_leaving_atom": 112}, {"atoms": "Ga2–O4", "group": "OH", "length_ang": 1.886, "bond_order": 0.58, "charge": -0.86, "hydrogen_bonds_accepted": 2, "angle_from_the_leaving_atom": 102}], "other_changing_bonds": [{"atoms": "P5–H23", "length_ang": 1.641, "bond_order": 0.6}, {"atoms": "O9–H23", "length_ang": 1.313, "bond_order": 0.33}]}, {"point": "intermediate 1", "what": "an intermediate with the bond whole, and no new group other than water on the metal", "molecules": "GaH₈PO₄ + 4 H₂O", "free_energy_at_25_C_kJ_per_mol": {"ωB97M-V": 10.0, "PBE0-D3(BJ)": 12.7, "r²SCAN-D4": -1.3, "LC-ωPBE-D3(BJ)": 7.5, "ωB97M-V in C-PCM": 0.2}, "energy_without_thermal_terms_by_ωB97M-V_kJ_per_mol": -49.7, "centre": "Ga2", "centre's_charge": 1.21, "centre's_neighbours": [{"atoms": "Ga2–P5", "group": "PH₃, which leaves", "length_ang": 2.69, "bond_order": 0.43, "charge": 0.23}, {"atoms": "Ga2–O1", "group": "OH", "length_ang": 1.868, "bond_order": 0.63, "charge": -0.89, "hydrogen_bonds_accepted": 1, "angle_from_the_leaving_atom": 84}, {"atoms": "Ga2–O3", "group": "OH", "length_ang": 1.868, "bond_order": 0.64, "charge": -0.89, "hydrogen_bonds_accepted": 1, "angle_from_the_leaving_atom": 95}, {"atoms": "Ga2–O4", "group": "OH", "length_ang": 1.873, "bond_order": 0.61, "charge": -0.9, "hydrogen_bonds_accepted": 1, "angle_from_the_leaving_atom": 85}, {"atoms": "Ga2–O6", "group": "OH₂", "length_ang": 2.069, "bond_order": 0.36, "charge": -0.72, "hydrogen_bonds_accepted": 0, "angle_from_the_leaving_atom": 175}]}, {"point": "saddle 2", "what": "Between the two ends of its descents, Ga2–P5 breaks.", "unstable_mode_per_cm": "38i", "that_mode_mostly_changes": ["Ga2–P5"], "free_energy_at_25_C_kJ_per_mol": {"ωB97M-V": 4.3, "PBE0-D3(BJ)": 8.7, "r²SCAN-D4": -4.5, "LC-ωPBE-D3(BJ)": 3.1, "ωB97M-V in C-PCM": -0.9}, "energy_without_thermal_terms_by_ωB97M-V_kJ_per_mol": -47.2, "note": "By ωB97M-V, with the thermal terms, it lies under a neighbouring minimum, and so is no barrier from that side.", "centre": "Ga2", "centre's_charge": 1.25, "centre's_neighbours": [{"atoms": "Ga2–P5", "group": "PH₃, which leaves", "length_ang": 2.861, "bond_order": 0.32, "charge": 0.18}, {"atoms": "Ga2–O1", "group": "OH", "length_ang": 1.849, "bond_order": 0.69, "charge": -0.93, "hydrogen_bonds_accepted": 0, "angle_from_the_leaving_atom": 83}, {"atoms": "Ga2–O3", "group": "OH", "length_ang": 1.865, "bond_order": 0.62, "charge": -0.89, "hydrogen_bonds_accepted": 1, "angle_from_the_leaving_atom": 85}, {"atoms": "Ga2–O4", "group": "OH", "length_ang": 1.868, "bond_order": 0.61, "charge": -0.89, "hydrogen_bonds_accepted": 1, "angle_from_the_leaving_atom": 84}, {"atoms": "Ga2–O6", "group": "OH₂", "length_ang": 2.037, "bond_order": 0.38, "charge": -0.72, "hydrogen_bonds_accepted": 0, "angle_from_the_leaving_atom": 179}]}, {"point": "the products' complex", "molecules": "GaH₅O₄ + H₃P + 4 H₂O", "free_energy_at_25_C_kJ_per_mol": {"ωB97M-V": -11.9, "PBE0-D3(BJ)": -11.1, "r²SCAN-D4": -20.4, "LC-ωPBE-D3(BJ)": -14.0, "ωB97M-V in C-PCM": -15.6}, "energy_without_thermal_terms_by_ωB97M-V_kJ_per_mol": -60.1, "centre": "Ga2", "centre's_charge": 1.39, "centre's_neighbours": [{"atoms": "Ga2–P5", "group": "PH₃, which leaves", "length_ang": 4.951, "bond_order": 0, "charge": 0.05}, {"atoms": "Ga2–O1", "group": "OH", "length_ang": 1.838, "bond_order": 0.7, "charge": -0.94, "hydrogen_bonds_accepted": 0}, {"atoms": "Ga2–O3", "group": "OH₂", "length_ang": 1.944, "bond_order": 0.45, "charge": -0.73, "hydrogen_bonds_accepted": 0}, {"atoms": "Ga2–O4", "group": "OH", "length_ang": 1.85, "bond_order": 0.65, "charge": -0.89, "hydrogen_bonds_accepted": 1}, {"atoms": "Ga2–O9", "group": "OH", "length_ang": 1.85, "bond_order": 0.65, "charge": -0.89, "hydrogen_bonds_accepted": 1}], "imaginary_modes_counted_as_real_per_cm": ["14i"]}], "barrier": {"at_25_C_kJ_per_mol": {"ωB97M-V": 74.8, "PBE0-D3(BJ)": 63.0, "r²SCAN-D4": 59.1, "LC-ωPBE-D3(BJ)": 60.3, "ωB97M-V in C-PCM": 77.8}, "range_over_the_methods_kJ_per_mol": 18.7, "that_range_as_percent_of_ωB97M-V's_barrier": 25, "by_ωB97M-V_it_runs": "from the reactants' complex to saddle 1", "its_parts_by_ωB97M-V_kJ_per_mol": {"energy_in_a_vacuum": 104.2, "the_continuum": -19.7, "zero_point_energy": -12.6, "thermal_enthalpy": -2.0, "minus_T_times_entropy": 4.9}, "the_same_rise_by_the_structures'_B3LYP-D4_kJ_per_mol": 64.6}, "rates": [{"celsius": 25, "barrier_by_ωB97M-V_kJ_per_mol": 74.8, "log10_of_the_rate_per_second_in_pure_water": {"ωB97M-V": -0.3, "PBE0-D3(BJ)": 1.8, "r²SCAN-D4": 2.4, "LC-ωPBE-D3(BJ)": 2.2, "ωB97M-V in C-PCM": -0.8}}, {"celsius": 80, "barrier_by_ωB97M-V_kJ_per_mol": 77.0, "log10_of_the_rate_per_second_in_pure_water": {"ωB97M-V": 1.5, "PBE0-D3(BJ)": 3.4, "r²SCAN-D4": 4.0, "LC-ωPBE-D3(BJ)": 3.8, "ωB97M-V in C-PCM": 1.3}}, {"celsius": 160, "barrier_by_ωB97M-V_kJ_per_mol": 93.6, "log10_of_the_rate_per_second_in_pure_water": {"ωB97M-V": 1.7, "PBE0-D3(BJ)": 4.3, "r²SCAN-D4": 5.2, "LC-ωPBE-D3(BJ)": 3.6, "ωB97M-V in C-PCM": 2.4}}], "net_reaction": {"about": "That bond's reaction with the neutral reagent, between separate molecules in the continuum with no explicit water, each at 1 mol/L but for water, which is pure. Against eight measured equilibria, ωB97M-V's net reactions are 28 kJ/mol (109%) too favourable for the four in which HF replaces a borate's OH, and 6 (47%) off on average for the rest.", "smiles": "O + [OH][Ga]([OH])(<-[OH2])[PH2] >> P + [OH][Ga]([OH])([OH])<-[OH2]", "free_energy_at_25_C_kJ_per_mol": {"ωB97M-V": -19.5, "PBE0-D3(BJ)": -9.1, "r²SCAN-D4": -17.5, "LC-ωPBE-D3(BJ)": -17.4, "CCSD(T)": -17.9, "ωB97M-V in C-PCM": -21.0}, "energy_without_thermal_terms_by_ωB97M-V_kJ_per_mol": -0.2}, "starts_in_the_search": 11481, "series": ["Ga(OH)₂(H₂O) bound to an element of group V, in which what changes is the group that leaves", "M(OH)₂(H₂O)–PH₂, in which what changes is the element M", "Ga(OH)₂(H₂O)–PH₂ with each etchant"], "structures_ang": {"the separate cluster": ["O -1.151 -0.376 1.801", "Ga -0.416 0.372 0.276", "O -0.012 2.095 0.812", "O 1.518 -0.405 0.326", "P -1.247 -0.120 -1.848", "H -1.547 -1.241 1.620", "H 0.282 2.644 0.070", "H 1.588 -1.322 0.006", "H 1.930 -0.399 1.209", "H -0.044 0.250 -2.509", "H -0.902 -1.498 -1.764"], "the reactants' complex": ["O 1.282 0.910 -0.188", "Ga 0.111 0.511 1.236", "O -1.361 -0.303 0.215", "O 0.007 2.656 -1.809", "P -0.750 2.342 2.403", "O -0.514 -2.339 -1.169", "O 1.528 -0.839 -2.222", "O 0.849 -0.961 2.118", "O 0.694 -3.411 1.047", "O -2.405 1.488 -1.405", "H 2.127 1.266 0.125", "H -2.983 2.115 -0.944", "H 0.538 2.037 -1.239", "H 0.336 2.517 -2.710", "H 0.527 2.777 2.852", "H -1.032 1.602 3.584", "H -0.092 -2.840 -0.428", "H 0.242 -1.900 -1.632", "H 1.507 -0.195 -1.463", "H 2.396 -1.266 -2.169", "H -1.080 -1.101 -0.350", "H 0.629 -0.952 3.061", "H 0.093 -3.942 1.590", "H 0.740 -2.522 1.500", "H -1.817 0.356 -0.397", "H -1.573 1.994 -1.605"], "saddle 1": ["O 3.330 0.165 1.359", "Ga 1.653 -0.443 0.848", "O 1.403 -2.122 1.628", "O 0.258 0.643 1.507", "P 1.187 -0.458 -1.479", "O -0.993 -3.156 1.010", "O 0.038 2.879 0.021", "O -1.722 2.500 -2.008", "O -1.720 -0.165 -1.839", "O -2.056 -0.617 0.751", "H 3.603 0.930 0.831", "H 2.138 -2.722 1.432", "H 0.352 0.842 2.451", "H -1.271 -0.113 1.088", "H 1.921 0.580 -2.084", "H 1.795 -1.591 -2.053", "H -1.301 -3.661 1.777", "H -0.083 -2.830 1.259", "H 0.133 2.062 0.584", "H 0.930 3.062 -0.309", "H -1.092 2.683 -1.261", "H -2.548 2.943 -1.762", "H -0.417 -0.329 -1.801", "H -1.811 0.828 -1.942", "H -1.785 -1.561 0.864", "H -1.942 -0.348 -0.872"], "intermediate 1": ["O -1.686 0.728 -0.123", "Ga 0.170 0.853 0.053", "O 1.059 2.463 -0.273", "O 1.163 -0.574 0.750", "P -0.413 1.411 2.619", "O 0.453 0.333 -1.929", "O 2.799 1.719 -2.202", "O -2.787 -1.414 1.067", "O -0.427 -2.760 0.432", "O -0.019 -2.270 -2.216", "H -1.933 0.646 -1.057", "H 1.312 2.929 0.537", "H 1.886 -0.797 0.144", "H 0.185 -2.003 0.632", "H -1.294 2.467 2.937", "H 0.619 1.697 3.538", "H 0.322 -0.646 -2.098", "H 1.357 0.595 -2.226", "H 3.595 1.313 -1.826", "H 2.324 2.124 -1.430", "H -2.405 -0.586 0.662", "H -2.847 -1.225 2.016", "H -1.310 -2.406 0.688", "H -0.248 -2.530 -1.284", "H -1.054 0.370 3.324", "H -0.821 -2.437 -2.735"], "saddle 2": ["O -2.296 0.824 -0.006", "Ga -0.452 0.747 0.093", "O 0.642 2.237 -0.151", "O 0.316 -0.660 1.053", "P -0.915 1.840 2.696", "O -0.167 -0.014 -1.774", "O 2.425 -0.609 -1.981", "O 3.177 1.318 -0.208", "O -1.287 -2.794 0.670", "O -1.650 -2.218 -1.964", "H -2.609 0.414 -0.827", "H 0.513 2.612 -1.036", "H 1.155 -0.924 0.645", "H -0.699 -2.014 0.874", "H 0.209 2.154 3.496", "H -1.616 1.085 3.666", "H -0.723 -0.836 -1.914", "H 0.789 -0.284 -1.904", "H 2.791 0.023 -1.307", "H 2.621 -1.493 -1.635", "H 3.398 1.006 0.683", "H 2.259 1.699 -0.130", "H -2.067 -2.677 1.232", "H -1.621 -2.479 -1.005", "H -1.611 3.058 2.882", "H -2.580 -2.016 -2.148"], "the products' complex": ["O -2.686 -0.051 2.060", "Ga -1.826 -0.078 0.435", "O -0.636 1.458 0.417", "O -0.669 -1.515 0.307", "P 2.907 -0.733 -0.861", "O 0.622 1.627 -1.855", "O 1.133 1.259 2.330", "O -1.395 0.517 -3.296", "O -2.861 0.060 -1.093", "O 1.088 -1.446 2.334", "H -3.357 0.646 2.104", "H -0.126 1.565 -0.457", "H -0.039 1.197 -2.460", "H -1.140 -2.359 0.245", "H 4.160 -1.094 -1.421", "H 2.461 -2.062 -0.652", "H 3.396 -0.544 0.456", "H 1.335 0.967 -1.742", "H 1.176 0.268 2.414", "H 0.793 1.576 3.180", "H -1.198 -0.346 -3.691", "H -1.976 0.319 -2.510", "H 0.048 1.436 1.165", "H -3.591 0.689 -0.993", "H 0.454 -1.544 1.570", "H 1.928 -1.809 2.016"]}, "run_times": ["search by a learned potential (OrbMol-v2) plus a model of solvation (26 atoms): 2,438 s on 32 vCPUs (Intel Xeon).", "convergence of saddles, with the descents to their ends, by B3LYP-D4 in C-PCM water, in PySCF, 2 runs (26 atoms): 889 to 1,071 s each on 8 vCPUs (Intel Xeon).", "relaxation of the lowest candidates by B3LYP-D4 in C-PCM water, in PySCF, 3 runs (26 atoms): 376 to 562 s each on 8 vCPUs (AMD EPYC, Intel Xeon).", "search by a learned potential (OrbMol-v2) plus a model of solvation, 5 runs (11 to 26 atoms): 83 to 705 s each on 16 vCPUs (AMD EPYC, Intel Xeon).", "vibrations by B3LYP-D4 in C-PCM water, in PySCF, 5 runs (26 atoms): 652 to 1,129 s each on 16 vCPUs (AMD EPYC, Intel Xeon).", "def2-TZVPD single points in PySCF, in four functionals in SMD water, and in ωB97M-V also in C-PCM and a vacuum, 10 runs (3 to 26 atoms): 18 to 1,062 s each on 4 vCPUs (AMD EPYC, Intel Xeon).", "relaxation of the lowest candidates by B3LYP-D4 in C-PCM water, in PySCF, 5 runs (3 to 15 atoms): 14 to 165 s each on 4 vCPUs (AMD EPYC).", "vibrations by B3LYP-D4 in C-PCM water, in PySCF, 5 runs (3 to 15 atoms): 7 to 242 s each on 4 vCPUs (AMD EPYC).", "search by a learned potential (OrbMol-v2) plus a model of solvation, 3 runs (3 to 10 atoms): 10 to 220 s each on 4 vCPUs (AMD EPYC)."]}